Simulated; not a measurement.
{"conductor": "NiSi (MnP type)", "space_group": "Pnma (62)", "shape": "a free-standing (010) film", "atoms_in_the_bare_cut's_repeat": "Ni8Si8", "nominal_thickness_nm_at_r²SCAN's_lattice": 0.67, "series": ["The (010) films of NiSi (MnP type)", "Conductors' bare films of about 0.7 nm in thickness"], "about": "The ballistic conductance counts the channels that are open along the current, with the atoms at rest. It's the most that this perfect periodic structure could pass, with ideal contacts, and isn't a resistivity: a real line conducts far less once it's longer than a mean free path, and roughness can scatter its surface's states most.", "method": "Plane-wave PAW DFT in VASP, in r²SCAN, PBEsol and RPBE, at 450 eV, with the datasets Si and Ni, about 15 Å of vacuum and no dipole correction. The structure is r²SCAN's, and in PBEsol and RPBE it's scaled evenly to that method's own bulk volume, without being relaxed again. The self-consistent run, which gives the work function, has a Gaussian smearing of 0.06 eV, and k-points that span 60 Å or more. In its fixed potential we took the bands and their slopes at 681 k-points in r²SCAN, on a mesh that is 3 times as fine near the Fermi level. Our own script then continued each level linearly across its cell of that mesh, found the chemical potential at 300 K, and averaged the number of open channels over the electrons' energies. The bulk's values are calculated likewise, along the same direction. The nominal thickness is that of a layer that holds the conductor's atoms at the bulk's mean volume for an atom. The excess energy is at 0 K, over as much of the bulk crystal as its atoms make. 1 fΩ m² is 10⁻¹⁵ Ω m², and one quantum is 77.5 µS.", "structure_found_by": "It's a flat cut through the crystal. It keeps r²SCAN's bulk lattice along its plane, in the shortest repeat. PBEsol relaxed all its atoms, both as cut and from a shaken start with no symmetry. The shaken one ended no lower, to within 6 meV, so r²SCAN then relaxed the other. Longer repeats and other packings weren't searched, so it needn't be the lowest form, and a real film might reconstruct or break up. r²SCAN's relaxation has 0.1 eV of smearing, and k-points that span 40 Å or more. With those it also tried a start with parallel moments and one with mixed signs. No moment of 0.1 μB stayed that lowers the cell by 3 meV, so the final runs start with no spin.", "tests": "Our sums gave free electrons' exact conductance within 1% in one, two and three dimensions, but they can miscount at a node or a small gap, usually upwards, unless the mesh there is very fine. Several metals' bulk conductances are within about 1% of those that a second code, our DFT code, gave by another method, and CoSi's and CuAl2's within 3%. A finer mesh moved most tested bulks' by at most about 1%. In seven films, of Cu, Ru, Mo, NiAl, MoP, CoSi and NbAs, a cutoff of 600 eV, 5 Å more vacuum, denser k-points or a finer mesh for the bands moved r²SCAN's conductance by at most 1.1%, its excess energy by 0.4% and its work function by 0.03 eV (0.7%). ", "lab_check": "The conductance hasn't been checked against measurements. The work functions missed our check, on 24 clean faces of ten elements, in films of 1.5 nm or more, against Derry, Kern and Worth's recommended values (as arXiv:1902.07811 quotes them). On average r²SCAN's were 0.28 eV (5.9%) off, PBEsol's 0.20 eV (4.2%) and RPBE's 0.41 eV (8.7%), mostly too low, where our mark was 5%. Their changes between faces were 38 to 43% off, against a mark of 35%, though about 89% had the right sign.", "results": {"r²SCAN": {"ballistic_conductance_along": {"[100]": {"in_quanta_of_2e2_over_h_per_nm_of_width": 6.08, "per_area_of_the_cross_section_per_fOhm_m2": 0.705, "the_bulk's_per_fOhm_m2": 0.647, "over_the_bulk's": 1.09, "quanta_with_the_chemical_potential_shifted_by_eV": {"-0.2": 5.4, "-0.1": 5.73, "+0.1": 5.28, "+0.2": 4.72}, "conductivity_over_the_bulk's_if_all_states_had_one_lifetime": 0.705}, "[001]": {"in_quanta_of_2e2_over_h_per_nm_of_width": 4.3, "per_area_of_the_cross_section_per_fOhm_m2": 0.499, "the_bulk's_per_fOhm_m2": 0.502, "over_the_bulk's": 0.994, "quanta_with_the_chemical_potential_shifted_by_eV": {"-0.2": 4.05, "-0.1": 3.69, "+0.1": 4.21, "+0.2": 4.36}, "conductivity_over_the_bulk's_if_all_states_had_one_lifetime": 0.66}}, "density_of_states_at_the_chemical_potential_per_eV_and_atom_of_the_conductor": 0.367, "the_bulk's_density_of_states": 0.248, "work_function_eV": 4.83, "excess_energy_eV_per_atom": 0.45, "excess_energy_per_nominal_surface_J_m2": 2.02}, "PBEsol": {"lengths_scaled_by": 0.9976, "ballistic_conductance_along": {"[100]": {"in_quanta_of_2e2_over_h_per_nm_of_width": 6.12, "per_area_of_the_cross_section_per_fOhm_m2": 0.712, "the_bulk's_per_fOhm_m2": 0.654, "over_the_bulk's": 1.09, "quanta_with_the_chemical_potential_shifted_by_eV": {"-0.2": 5.31, "-0.1": 5.86, "+0.1": 5.35, "+0.2": 4.78}, "conductivity_over_the_bulk's_if_all_states_had_one_lifetime": 0.712}, "[001]": {"in_quanta_of_2e2_over_h_per_nm_of_width": 4.33, "per_area_of_the_cross_section_per_fOhm_m2": 0.504, "the_bulk's_per_fOhm_m2": 0.511, "over_the_bulk's": 0.985, "quanta_with_the_chemical_potential_shifted_by_eV": {"-0.2": 4.17, "-0.1": 3.76, "+0.1": 4.25, "+0.2": 4.44}, "conductivity_over_the_bulk's_if_all_states_had_one_lifetime": 0.655}}, "density_of_states_at_the_chemical_potential_per_eV_and_atom_of_the_conductor": 0.376, "the_bulk's_density_of_states": 0.258, "work_function_eV": 4.84, "excess_energy_eV_per_atom": 0.474, "excess_energy_per_nominal_surface_J_m2": 2.14}, "RPBE": {"lengths_scaled_by": 1.0158, "ballistic_conductance_along": {"[100]": {"in_quanta_of_2e2_over_h_per_nm_of_width": 5.89, "per_area_of_the_cross_section_per_fOhm_m2": 0.673, "the_bulk's_per_fOhm_m2": 0.637, "over_the_bulk's": 1.06, "quanta_with_the_chemical_potential_shifted_by_eV": {"-0.2": 5.12, "-0.1": 5.65, "+0.1": 5.13, "+0.2": 4.63}, "conductivity_over_the_bulk's_if_all_states_had_one_lifetime": 0.665}, "[001]": {"in_quanta_of_2e2_over_h_per_nm_of_width": 4.25, "per_area_of_the_cross_section_per_fOhm_m2": 0.485, "the_bulk's_per_fOhm_m2": 0.49, "over_the_bulk's": 0.991, "quanta_with_the_chemical_potential_shifted_by_eV": {"-0.2": 4.21, "-0.1": 3.59, "+0.1": 4.16, "+0.2": 4.31}, "conductivity_over_the_bulk's_if_all_states_had_one_lifetime": 0.639}}, "density_of_states_at_the_chemical_potential_per_eV_and_atom_of_the_conductor": 0.407, "the_bulk's_density_of_states": 0.276, "work_function_eV": 4.63, "excess_energy_eV_per_atom": 0.378, "excess_energy_per_nominal_surface_J_m2": 1.65}}, "agreement_on_the_conductance_per_area": {"[100]": {"range_across_methods_as_percent_of_their_mean": 6, "it_is": "above the bulk's in every method"}, "[001]": {"range_across_methods_as_percent_of_their_mean": 4, "it_is": "within 3% of the bulk's in at least one method"}}, "inside_the_film": {"about": "In r²SCAN. The shares of the conductance along [100] weigh each state by its projections on the atoms' spheres, which favour d orbitals.", "layers": 4, "spacings_of_the_top_layers_in_the_bulk_and_here_A": [[1.669, 1.564], [1.669, 1.677], [1.669, 1.564]], "percent_of_the_conductance_by_layer_from_the_top": [["Ni2Si2", 29.3], ["Ni2Si2", 20.7], ["Ni2Si2", 20.7], ["Ni2Si2", 29.3]]}, "structure_in_r²SCAN": {"repeat_A": [[5.1166, 0.0, 0.0], [0.0, 5.5713, 0.0]], "currents'_directions": {"[100]": [1.0, 0.0, 0.0], "[001]": [0.0, -1.0, 0.0]}, "atoms_A": [["Si", 4.229, 0.379, 7.557], ["Si", 1.671, -3.165, 7.557], ["Ni", 5.05, -1.725, 7.638], ["Ni", 2.491, -1.06, 7.638], ["Si", 3.49, -2.329, 9.174], ["Si", 0.931, -0.457, 9.174], ["Ni", 2.599, 1.066, 9.149], ["Ni", 0.041, -3.851, 9.149], ["Si", 4.185, 0.457, 10.826], ["Si", 1.627, -3.242, 10.826], ["Ni", 5.076, -1.72, 10.851], ["Ni", 2.518, -1.066, 10.851], ["Si", 3.446, -2.407, 12.443], ["Si", 0.887, -0.379, 12.443], ["Ni", 2.625, 1.06, 12.362], ["Ni", 0.067, -3.846, 12.362]]}, "run_times": ["r²SCAN relaxation of a bulk crystal, in VASP, 2 runs (8 atoms): 88 to 351 s each on 16 vCPUs (AMD EPYC).", "r²SCAN bands of a bulk crystal, in VASP (8 atoms): 718 s on 32 vCPUs (AMD EPYC).", "PBEsol relaxation of a bulk crystal, in VASP, which ended unfinished (8 atoms): 273 s on 16 vCPUs (AMD EPYC).", "PBEsol relaxation of a bulk crystal, in VASP (8 atoms): 122 s on 16 vCPUs (AMD EPYC).", "PBEsol bands of a bulk crystal, in VASP (8 atoms): 364 s on 32 vCPUs (AMD EPYC).", "RPBE relaxation of a bulk crystal, in VASP, which ended unfinished (8 atoms): 314 s on 16 vCPUs (AMD EPYC).", "RPBE relaxation of a bulk crystal, in VASP (8 atoms): 87 s on 16 vCPUs (AMD EPYC).", "RPBE bands of a bulk crystal, in VASP (8 atoms): 421 s on 32 vCPUs (AMD EPYC).", "PBEsol relaxation of a film, in VASP, 2 runs (16 atoms): 231 to 724 s each on 16 vCPUs (AMD EPYC).", "r²SCAN relaxation of a film, in VASP (16 atoms): 623 s on 16 vCPUs (AMD EPYC).", "r²SCAN single point of a film, in VASP, 2 runs (16 atoms): 917 to 1,165 s each on 16 vCPUs (AMD EPYC).", "r²SCAN bands of a film, in VASP (16 atoms): 4,580 s on 16 vCPUs (AMD EPYC).", "r²SCAN single point of a bulk crystal, in VASP (8 atoms): 231 s on 16 vCPUs (AMD EPYC).", "PBEsol bands of a film, in VASP (16 atoms): 6,127 s on 16 vCPUs (AMD EPYC).", "PBEsol single point of a bulk crystal, in VASP (8 atoms): 307 s on 16 vCPUs (AMD EPYC).", "RPBE bands of a film, in VASP (16 atoms): 4,855 s on 16 vCPUs (AMD EPYC).", "RPBE single point of a bulk crystal, in VASP (8 atoms): 152 s on 16 vCPUs (AMD EPYC)."]}